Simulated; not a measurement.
{"formula": "C2H9BKN", "space_group": "P2_1/c", "property": "orbital make-up of the electronic states", "method": {"name": "r²SCAN+rVV10, with Löwdin's projections of the states", "program": "our DFT code", "known_error": "In our tests on 61 crystals, our DFT code and VASP agreed within 0.05 eV on a centre and 1 point on a share nine times in ten, but another choice of orbitals often changes a share by 10 to 60% of itself, and typically moves a centre by 0.1 eV, or by 0.3 for an early metal's d and 0.7 for a metal's p."}, "notes": ["Our DFT code projects the states on free atoms' orbitals, made orthogonal by Löwdin's method, and our own script averages over energy, so counts and shares are approximate.", "A shell's centre is the mean energy of the middle 80% of its filled states, over all its element's atoms, and its marks are the means around their 10% and 90% points. Its count includes its share of the bonds, so a formally empty shell has one too.", "What a shell has below the lowest energy that is counted, as in the 2s bands of N, O and F, is left out, so its count can be short.", "Energies are from the valence-band top, and states are counted down to −12 eV, or −17 for K 3p. A shell may have gaps between its marks, so its centre is a mean and needn't be a level. Weight in a distant band can pull a mark far out, and the centre too.", "The shares of the highest filled and the lowest empty state are means over any states that are degenerate with them. Those within 0.3 eV can differ, since a flatter band nearby can outweigh that state.", "The remaining notes are on the crystal's structure and ground state.", "The gap in r²SCAN+rVV10 is typically 20 to 30% too narrow, by our tests."], "caution": "Some of these results are doubtful; see the notes after them.", "values": {"filled_shells": {"K 3p": {"electrons_per_atom": 6.0, "centre_eV": -13.1, "lower_mark_eV": -13.3, "upper_mark_eV": -13.0}, "B 2p": {"electrons_per_atom": 2.4, "centre_eV": -3.17, "lower_mark_eV": -5.9, "upper_mark_eV": -2.4}, "C 2p": {"electrons_per_atom": 3.1, "centre_eV": -5.62, "lower_mark_eV": -8.2, "upper_mark_eV": -3.6}, "N 2p": {"electrons_per_atom": 3.7, "centre_eV": -3.69, "lower_mark_eV": -8.2, "upper_mark_eV": -0.1}, "H 1s": {"electrons_per_atom": 0.8, "centre_eV": -4.77, "lower_mark_eV": -9.3, "upper_mark_eV": -1.8}}, "shares_within_0.3_eV_of_the_valence_band_top_percent": {"N 2p": 63, "H 1s": 26, "C 2p": 2, "B 2p": 2, "the rest": 7}, "shares_within_0.3_eV_of_the_conduction_band_bottom_percent": {"H 1s": 17, "B 2p": 5, "C 2p": 3, "N 2p": 2, "the rest": 72}, "shares_of_the_highest_filled_state_percent": {"N 2p": 64, "H 1s": 25, "C 2p": 3, "B 2p": 2, "the rest": 6}, "shares_of_the_lowest_empty_state_percent": {"H 1s": 13, "B 2p": 5, "C 2p": 3, "N 2p": 2, "the rest": 77}}, "structure": {"cell": {"a": 10.645, "b": 5.347, "c": 9.373, "beta": 95.32}, "sites": [["K", "4e", 0.1387, 0.0264, 0.1841], ["B", "4e", 0.1524, 0.4984, 0.3454], ["C", "4e", 0.3493, 0.1884, 0.9624], ["C", "4e", 0.3632, 0.5868, 0.2664], ["N", "4e", 0.2856, 0.0976, 0.8294], ["H", "4e", 0.092, 0.1617, 0.905], ["H", "4e", 0.0971, 0.5396, 0.2257], ["H", "4e", 0.1509, 0.6958, 0.4172], ["H", "4e", 0.2925, 0.1671, 0.5081], ["H", "4e", 0.3201, 0.6427, 0.1606], ["H", "4e", 0.3679, 0.039, 0.0438], ["H", "4e", 0.377, 0.7578, 0.3333], ["H", "4e", 0.4413, 0.2296, 0.4459], ["H", "4e", 0.4572, 0.5125, 0.2519]], "relaxed_in": "r²SCAN+rVV10", "starting_structure": "a measured one from the Crystallography Open Database"}, "ground_state": {"method": "r²SCAN+rVV10", "program": "our DFT code", "energy_above_hull_meV_per_atom": 138, "magnetic_order": "none"}, "notes_on_the_results": {"notes": ["The highest energy at which K 3p holds most of the states is −12.95 eV, and the next band begins 1.40 eV above that.", "The rest of the states lies in shells that aren't named, such as most elements' outer s, or in no orbital, as between the atoms. At the conduction-band bottom it is so large that the named shells are a poor description. Most metals' empty p shells aren't projected on, so their neighbours' counts and shares take in part of that weight.", "The remaining notes are on the crystal's structure and ground state.", "Its volume ends 7% smaller than in the measured structure from which it began. The calculation leaves out thermal and zero-point expansion."]}, "run_times": {"this_property": ["Our DFT code, r²SCAN+rVV10 single point with density of states (56 atoms, 45 k-points, 396-point k-mesh for the density of states): 66 s on 16 vCPUs (AMD EPYC)."]}}